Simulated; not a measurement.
{"formula": "Sr2RhIrN2", "space_group": "Pmmm", "property": "Bader charges", "method": {"name": "r²SCAN, with Bader's analysis of the density", "program": "our DFT code", "known_error": "In our tests on over 100 crystals, our DFT code's and VASP's mean charges of an element differed by 0.01 e in the median, and by about 0.3 e at most, in perchlorates, where our DFT code's match a calculation with all the electrons."}, "notes": ["A Bader charge is not an oxidation state: in a salt it's usually smaller, and in an alloy it also counts how the atoms share the space.", "Our own script averages the atoms' charges, and gives any maximum of the density on a bond between two like atoms of a non-metal or metalloid to those atoms.", "Electrons between the atoms, as in an electride, count as an atom's unless the density has a maximum there.", "The values leave out spin–orbit coupling."], "structure": {"cell": {"a": 3.737, "b": 3.777, "c": 7.871}, "sites": [["Sr", "2q", 0, 0, 0.2485], ["Rh", "1f", 0.5, 0.5, 0], ["Ir", "1h", 0.5, 0.5, 0.5], ["N", "1b", 0.5, 0, 0], ["N", "1g", 0, 0.5, 0.5]], "relaxed_in": "r²SCAN", "starting_structure": "a calculated one from the Open Quantum Materials Database"}, "values": {"mean_charges_e": {"Sr": 1.46, "Rh": -0.14, "Ir": -0.17, "N": -1.3}, "mean_basin_volumes_Å3": {"Sr": 17.4, "Rh": 24.3, "Ir": 26.3, "N": 12.8}}, "ground_state": {"method": "r²SCAN", "program": "our DFT code", "energy_above_hull_meV_per_atom": 0, "magnetic_order": "none"}, "run_times": {"this_property": ["Our DFT code, r²SCAN single point with Bader charges (6 atoms, 800 k-points): 18 s on 4 vCPUs (AMD EPYC)."]}}